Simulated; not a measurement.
{"formula": "Ag5Cu3HP4O16", "space_group": "C2/c", "property": "a calculation that gave no result", "of": {"calculation": "magnetocrystalline anisotropy", "settings": {"functional": "r2SCAN", "self-consistent": false}}, "method": {"name": "magnetocrystalline anisotropy, for the crystal as relaxed in r²SCAN+U (U = 3 eV on Cu)", "program": "dft"}, "notes": ["The remaining notes are on the crystal's structure and ground state.", "In our tests on ten oxides and oxychlorides of divalent Cu, the gap in r²SCAN with a U missed measured ones by 0.4 eV on average, and was from 1.0 too narrow to 0.4 too wide.", "r²SCAN+U can choose the wrong magnetic order, or give one to a crystal that really has none.", "Where Cu is beyond divalent, the gap and the moments can be false: r²SCAN with a U gave both to LaCuO₃, whose films are paramagnetic metals (Wang et al., arXiv:2504.07369, 2025)."], "caution": "The crystal's structure or ground state is in some doubt; see the notes after the results.", "structure": {"cell": {"a": 17.718, "b": 5.165, "c": 16.54, "beta": 114.41}, "sites": [["Ag", "4e", 0, 0.2462, 0.25], ["Ag", "8f", 0.1377, 0.2191, 0.1276], ["Ag", "8f", 0.177, 0.2473, 0.755], ["Cu", "4c", 0.25, 0.25, 0], ["Cu", "8f", 0.0998, 0.2114, 0.4746], ["H", "4e", 0, 0.7582, 0.25], ["P", "8f", 0.0048, 0.3101, 0.602], ["P", "8f", 0.2175, 0.2381, 0.3787], ["O", "8f", 0.0046, 0.3893, 0.1], ["O", "8f", 0.0347, 0.2223, 0.7018], ["O", "8f", 0.0754, 0.2094, 0.5783], ["O", "8f", 0.0804, 0.2048, 0.9549], ["O", "8f", 0.1305, 0.2686, 0.3765], ["O", "8f", 0.2131, 0.3014, 0.2865], ["O", "8f", 0.2206, 0.0735, 0.5513], ["O", "8f", 0.2493, 0.4564, 0.0969]], "relaxed_in": "r²SCAN+U (U = 3 eV on Cu)", "starting_structure": "a measured one from the Crystallography Open Database"}, "ground_state": {"method": "r²SCAN+U", "program": "dft", "energy_above_hull_meV_per_atom": 7, "magnetic_order": "ferrimagnetic", "kind_of_order_is_decided_in_this_method": false}, "notes_on_the_results": {"notes": ["The anisotropy is not settled, since second variation couldn't be solved, and self-consistent runs alone aren't made for an order of so low a symmetry. The finest k-mesh has 36 points, with a smearing of 0.05 eV.", "The remaining notes are on the crystal's structure and ground state.", "The magnetic order is undecided, since the lowest states are too close to rank with confidence.", "The gap depends on the order: in r²SCAN+U and on the same k-points, another state, with opposed spins and no net moment, has a gap that is 0.05 eV wider."]}, "run_times": {"this_calculation": ["r²SCAN single point with force-theorem magnetic anisotropy, stopped by an error (58 atoms, 25 k-points, spin-polarised): 3.2 min on 16 vCPUs (Intel Xeon).", "r²SCAN single point, 2 runs (58 atoms, spin-polarised): 1.7 min (25 k-points) and 3.9 min (36 k-points) on 16 vCPUs (Intel Xeon).", "pymatgen, Ewald sums of magnetic dipoles: 2 s on 4 vCPUs (AMD EPYC).", "Together these used 2.3 vCPU-hours."]}}